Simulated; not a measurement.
{"formula": "Fe2Co2Al", "space_group": "R-3m", "property": "magnetocrystalline anisotropy and orbital moments", "method": {"name": "r²SCAN with spin–orbit coupling, in the projected form, by second variation, summed by tetrahedra", "program": "dft", "known_error": "On 20 ferromagnetic metals in our tests, given their measured structures and orders, it had the measured easy direction for 16 and the anisotropy constant within a factor of two for 10, but another order can reverse its sign. r²SCAN has no unique form for spins that can tilt. On 60 random magnets with small cells, in the DFT code but with smearing, older PAW data and coarser k-meshes, the spin–orbit part in its multicollinear form, which we trust less, differed from the projected form's by a median of 21%, and had the other sign for 6. In the projected form, second variation came within 10% of self-consistent runs for 56 of the 58 of those that had both."}, "notes": ["The anisotropy field is 2K/M, the magnetic hardness is √(K/μ₀M²), and the bound on the energy product is for a coercivity as large as that field.", "The anisotropy is for 0 K, and includes the dipolar energy. We haven't tested the orbital moments against measurements.", "The remaining notes are on the crystal's structure and ground state.", "r²SCAN puts the magnetic metals Cr, Fe and Co too low in energy beside many of their compounds, so one that has been made can seem unstable, most of all where that element is among its competing phases.", "r²SCAN can give a metal moments that are too large, or that the real one lacks, and can choose the wrong order."], "values": {"anisotropy_constant_MJ_per_m3": 0.75, "anisotropy_energy_meV_per_magnetic_atom": 0.068, "easy_axis": "c", "direction_is_clear_of_the_k_point_error": true, "anisotropy_field_T": 1.1, "magnetic_hardness_parameter": 0.57, "bound_on_the_energy_product_kJ_per_m3": 574, "spin_magnetisation_T": 1.7, "orbital_moments_μB": {"spins along c": {"Fe": 0.051, "Co": 0.06, "Al": -0.002}, "spins along a": {"Fe": 0.048, "Co": 0.062, "Al": -0.002}}}, "structure": {"cell": {"a": 4.01, "c": 12.512}, "sites": [["Fe", "6c", 0, 0, 0.2072], ["Co", "6c", 0, 0, 0.4031], ["Al", "3a", 0, 0, 0]], "relaxed_in": "r²SCAN", "starting_structure": "a calculated one from the Alexandria database"}, "ground_state": {"method": "r²SCAN", "program": "dft", "energy_above_hull_meV_per_atom": 40, "magnetic_order": "ferromagnetic"}, "notes_on_the_results": {"notes": ["Spin–orbit coupling is added to the collinear state by second variation. In r²SCAN the spin moments within atomic spheres are Fe 2.83, Co 1.71, Al −0.10 μB. The magnetic atoms are taken to be those of Fe and Co.", "The easy axis is c. Spins at right angles to it, along a, cost 0.068 meV per magnetic atom more, so K = 0.75 MJ/m³, to within about 0.01 from the k-points and how they are summed.", "In meV per magnetic atom, the energy along a less that along c is made of +0.076 from spin–orbit coupling in second variation with smearing, +0.002 from removing the smearing and −0.010 from the dipolar fields between the atoms (without a sample's shape). Half the change in each element's spin–orbit energy is Fe +0.037, Co +0.038, Al +0.000. That splits what two elements cause together equally between them, and would add up to the first part if second order were exact.", "Orbital moments are means over a site's atoms, projected on orthogonalised (Löwdin) atomic orbitals, in second variation, and positive where parallel to the atom's spin.", "The dipolar part is summed over the spin density of the run without spin–orbit coupling. It leaves out each atom's field on itself, taking an atom to be all the points that lie nearest to it.", "In its projected form, r²SCAN sees the spin density only along the direction that is being tested, so a tilt of the spins away from that direction has no exchange field.", "The finest k-mesh has 5,400 points. The directions' energies are summed on it by tetrahedra, which have no smearing but converge more slowly with the k-mesh. The density, the spin and orbital moments and the elements' shares have a Gaussian smearing of 0.1 eV. The PAW data and the cutoff, of 561 eV, are the defaults of the DFT code."]}, "run_times": {"this_property": ["r²SCAN single point (5 atoms, 675 k-points, spin-polarised): 14 s on 4 vCPUs (Intel Xeon).", "NumPy and SciPy, dipolar sum over the spin density: 2 s on 4 vCPUs (Intel Xeon).", "r²SCAN single point with force-theorem magnetic anisotropy, continued from the converged state (5 atoms, 675 k-points, 5,400-point k-mesh for the non-self-consistent bands, spin-polarised): 88 s on 4 vCPUs (Intel Xeon).", "Together these used 6.9 vCPU-minutes."]}}